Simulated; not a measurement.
{"formula": "PtGaCrO6", "space_group": "P4_2nm", "property": "relaxed structure and formation energy", "method": {"name": "r²SCAN", "program": "our DFT code", "known_error": "On oxides and halides in our tests, it missed measured formation enthalpies by 0.07 eV per atom and volumes by 1% on average. Its competing phases and elements may have used any of our builds. Put on one zero, their energies agreed within 0.13 meV per atom in nine of ten, but about one magnetic run in fifty ended in another state."}, "notes": ["A learned potential took the relaxation's first steps, and DFT finished it. No distortion of lower symmetry was looked for, except any that an order of spins or orbitals brings, so the crystal may be unstable against one.", "The values with spin–orbit coupling rest on a further run, with no atom moved and the spins started along c. All the others leave it out. In our tests on six compounds, our DFT code and VASP differed by 0.01 eV per atom on average in the coupling's effect on the formation energy.", "The hull is built from a list of measured and predicted phases of these elements, in the same method. Most of those were relaxed by a learned potential and then loosely by DFT, which in a few left the potential's cell as it was.", "In our tests the cohesive energies of 22 transition metals missed by 0.4 eV per atom on average, and a compound carries its elements' errors in proportion.", "A label such as O1 counts that element's sites, in the structure's order.", "Our list of phases has no other structure of this formula, so none was compared.", "Without a U, r²SCAN can turn an insulating oxide or halide with moments into a metal.", "r²SCAN can give a metal moments that are too large, or that the real one lacks, and can choose the wrong order."], "caution": "Some of these results are doubtful; see the notes after them.", "values": {"formation_energy_eV_per_atom": -1.495, "energy_above_hull_meV_per_atom": 37, "cohesive_energy_eV_per_atom": 4.72, "band_gap_eV": 0.0, "states_at_fermi_level_per_eV_per_atom": 0.08, "unenhanced_sommerfeld_coefficient_mJ_per_K2_per_mol_of_atoms": 0.18, "density_g_per_cm3": 7.6, "volume_Å3_per_atom": 10.03, "magnetic_order": "ferromagnetic", "kind_of_order_is_decided_in_this_method": true, "net_moment_μB_per_formula_unit": 1.0, "formation_energy_with_spin_orbit_eV_per_atom": -1.506, "band_gap_with_spin_orbit_eV": 0.0, "states_at_fermi_level_with_spin_orbit_per_eV_per_atom": 0.1, "dimensions_of_bonding": 3, "is_polar": true, "nearest_neighbours_Å": {"Cr–O": 1.89, "Ga–O": 1.95, "Pt–O": 1.95}, "neighbours": {"Pt": "6 O (2 at 1.95, 2 at 1.98 and 2 at 1.99 Å) [PtO₆ octahedron, angles 75 to 102°]", "Ga": "6 O (2 at 1.95 and 4 at 1.96 Å) [GaO₆ octahedron, angles 76 to 101°]", "Cr": "6 O at 1.89 Å [CrO₆ octahedron, angles 79 to 101°]", "O1": "1 Cr at 1.89 Å, 1 Ga at 1.95 Å and 1 Pt at 1.99 Å", "O2": "1 Cr at 1.89 Å, 1 Pt at 1.95 Å and 1 Ga at 1.96 Å", "O3": "1 Cr at 1.89 Å, 1 Ga at 1.96 Å and 1 Pt at 1.98 Å"}, "shortest_distances_of_other_pairs_Å": {"Ga–Cr": 3.0, "Pt–Ga": 3.01, "Pt–Cr": 3.03}, "lowest_mixture_of_other_formulas": [{"formula": "Cr5O12", "space_group": "Pbcn", "share_of_atoms": 0.378, "formation_energy_eV_per_atom": -1.969, "structure_is_from": "the Materials Project"}, {"formula": "PtO2", "space_group": "Pnnm", "share_of_atoms": 0.333, "formation_energy_eV_per_atom": -0.625, "structure_is_from": "the Materials Project"}, {"formula": "Ga2O3", "space_group": "C2/m", "share_of_atoms": 0.278, "formation_energy_eV_per_atom": -2.087, "structure_is_from": "the Materials Project"}, {"formula": "O2", "space_group": "C2/m", "share_of_atoms": 0.011, "formation_energy_eV_per_atom": -0.028, "structure_is_from": "the Materials Project"}], "energy_above_that_mixture_meV_per_atom": 37}, "structure": {"cell": {"a": 4.47, "c": 9.033}, "sites": [["Pt", "2a", 0, 0, 0], ["Ga", "2a", 0, 0, 0.3331], ["Cr", "2a", 0, 0, 0.6648], ["O", "4c", 0.1914, 0.1914, 0.8257], ["O", "4c", 0.1909, 0.1909, 0.5034], ["O", "4c", 0.2016, 0.2016, 0.1682]], "relaxed_in": "r²SCAN", "before_relaxation": {"source": "a calculated one from the Alexandria database", "space_group": "P4_2nm", "cell": {"a": 4.549, "c": 9.215}, "sites": [["Pt", "2a", 0, 0, 0], ["Ga", "2a", 0, 0, 0.334], ["Cr", "2a", 0, 0, 0.6653], ["O", "4c", 0.1924, 0.1924, 0.829], ["O", "4c", 0.1931, 0.1931, 0.5017], ["O", "4c", 0.1981, 0.1981, 0.1677]]}}, "notes_on_the_results": {"notes": ["The states at the Fermi level are averaged over about 0.1 eV. Its bands overlap so little that this average may be what gives it most of them, so they and the Sommerfeld coefficient are only rough.", "Through its 6 O, Pt shares edges with 1 Ga and 1 Cr, and corners with 4 Ga and 4 Cr. Through its 6 O, Ga shares edges with 1 Pt and 1 Cr, and corners with 4 Pt and 4 Cr. Through its 6 O, Cr shares edges with 1 Pt and 1 Ga, and corners with 4 Pt and 4 Ga.", "The formation energy is relative to fcc Pt, α-Ga, antiferromagnetic bcc Cr and O₂ molecules.", "It has no gap, as the valence and conduction bands overlap, by at least 0.04 eV.", "With spin–orbit coupling it has no gap, as the valence and conduction bands, of both spins together, overlap by at least 0.02 eV. Without it there is none, as they overlap by at least 0.04 eV. The two overlaps come from different k-points, so a change in them needn't all be the coupling's."]}, "run_times": {"relaxation_and_ground_state": ["The learned potential PET-OMat, first guess at the structure, which DFT may not use (18 atoms): 13 s on 4 vCPUs (AMD EPYC).", "Our DFT code, r²SCAN single point, 11 runs (18 atoms): from 13 s (144 k-points, light settings) to 38 s (128 k-points, spin-polarised, light settings) on 4 vCPUs (AMD EPYC), summing to 5.4 min.", "Our DFT code, r²SCAN single point, 16 runs (spin-polarised): from 12 s (36 atoms, 72 k-points, light settings) to 86 s (36 atoms, 256 k-points) on 16 vCPUs (AMD EPYC), summing to 8.2 min.", "Our DFT code, r²SCAN relaxation, 6 runs (spin-polarised): from 24 s (18 atoms, 196 k-points, 6 steps) to 67 s (36 atoms, 112 k-points, 6 steps) on 16 vCPUs (AMD EPYC), summing to 4.0 min.", "Our DFT code, r²SCAN single point with band energies, 5 runs (18 atoms, 512 k-points, spin-polarised): from 23 s (bands at 12 k-points) to 69 s (bands at 370 k-points) on 16 vCPUs (AMD EPYC), summing to 3.1 min.", "Our DFT code, r²SCAN single point with density of states (18 atoms, 128 k-points, 1,024-point k-mesh for the density of states, spin-polarised): 34 s on 16 vCPUs (AMD EPYC).", "Our DFT code, r²SCAN+SOC single point with density of states (18 atoms, 128 k-points, 1,024-point k-mesh for the density of states): 3.1 min on 16 vCPUs (AMD EPYC).", "Our DFT code, r²SCAN+SOC single point with band energies (18 atoms, 128 k-points, bands at 18 k-points): 79 s on 16 vCPUs (AMD EPYC).", "Together these used 5.8 vCPU-hours."]}}